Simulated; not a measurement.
{"material": "amorphous SiO₂/largely crystalline HfO₂ with an oxide layer of 50% Dy and 50% Ra, at 3.6×10¹⁴ cations/cm²", "family": "thinner and thicker dipole layers between amorphous silica and largely crystalline hafnia", "design": {"dopant": "Ra", "codopant": "Dy", "share": 50, "cations": 4}, "added_cations_1e14_per_cm2": {"Dy": 1.81, "Ra": 1.81}, "method": "Learned potentials made this structure. NEP89 quenched the two films, and PET-MAD relaxed them, and then, with every mass set to 25 u, melted the middle of the stack at 5000 K, held it at 3200 K for 4.5 ps, cooled it to 1400 K in 9 ps and then to 100 K, and relaxed it. r²SCAN in our DFT code at 500 eV (PAW, Γ point, dipole correction) then relaxed it for up to 12 steps, towards 0.12 eV/Å. Atoms tagged 0 stayed where the potentials put them, and those tagged 2 moved as one body. The undoped stacks' and crystalline oxides' values were calculated beforehand in our DFT code, with the same PAW files. A threshold shift is the vacuum step of a blank, which is the same stack with a layer of HfO₂, less this stack's. The learned potential is poor for open 4f shells, so it melted Y in place of Dy, and only the DFT relaxation tells the two apart. There Dy is trivalent, with its 4f electrons held in the core, so their levels are left out of the gap. The blank's layer has as many cations as this one. What HSE06 adds to the blank is taken from a blank with eight. No cell was tested for whether bonds still join the silica to the hafnia.", "check_against_measurements": "At this dose the method failed its check. With La, Al and Y, mean shifts from the blank were 0.165 V off, where predicting no shift gives 0.166, though the three came out in the measured order. From the stack with no layer, which wasn't the check's zero, they were 0.05 V off. The measured values were interpolated or scaled from other doses, and the other elements and quantities are unchecked at this one. Measured with Dy alone, in other stacks: about −0.25 V from a 1 nm cap, of which an unknown share reached the interface (Van Elshocht et al., Journal of Vacuum Science and Technology B 27, 209, 2009). No measured shift was compared for Ra.", "limits": "There is no silicon channel, gate metal or fixed charge, and the layer was put at the interface by hand. The potentials have no explicit long-range electrostatics. PET-MAD's energies favour large dipoles more than r²SCAN's do, so it probably exaggerates differences between layers. The slab's free faces can set its gap. The melt's height is fixed by an assumed volume for each oxide, which the added thickness mostly repeats.", "note": "This is one small glass. Its step scatters from glass to glass by 0.6 to 1.2 V, depending on the layer, so only the mean of many is a prediction. A state's shares are as our DFT code divides it among the atoms, and another division would give other shares.", "caution": "Some of these results are doubtful; see the notes after them.", "zero_of_the_shifts": "The blank only adds HfO₂ to HfO₂, which should shift nothing, yet its vacuum step lies 0.21 ± 0.05 V from that of the stack with no layer, for an unknown cause. So the zero of these shifts is unsure by about that much, and those from the blank were mostly more negative than the measured ones.", "threshold_shift_of_all_cells_V": {"mean": -0.518, "standard_error": 0.079, "cells": 128, "mean_from_the_stack_with_no_layer": -0.305}, "r2SCAN": {"vacuum_step_hafnia_less_silica_eV": -2.482, "slab_gap_eV": 3.598, "highest_filled_state_shares": {"Si": 0.03, "O": 0.96, "Hf": 0.0, "Ra": 0.0, "Dy": 0.01}, "lowest_empty_state_shares": {"Si": 0.0, "O": 0.4, "Hf": 0.6, "Ra": 0.0, "Dy": 0.0}, "threshold_shift_V": 1.471, "largest_force_left_eV_per_angstrom": 0.12, "dopants": {"Dy": {"effective_coordination_number": 4.34, "oxygen_bond_angstrom": 2.226, "share_of_its_oxygens_on_Si": 0.56, "share_of_its_oxygens_on_Hf": 0.56}, "Ra": {"effective_coordination_number": 5.11, "oxygen_bond_angstrom": 2.813, "share_of_its_oxygens_on_Si": 0.4, "share_of_its_oxygens_on_Hf": 0.8}}, "Si_O_Si_bridges": 43, "oxygens_on_one_Si": 10, "O_O_bonds": 0}, "structure_from_the_learned_potentials": {"cell_angstrom": [10.5, 10.5, 28.0], "elements": "Si O Si Si Si O O O O Si O O Si O O O O O Si O O Si O O Si Si O Si O Si O O O O Si O O Si O Si O O O Si Si O Si Si Si O Si O O O Si O O O O O O O O Si O O O O O Si O O Hf O Hf O O O O O O Hf O O O Hf Hf O Hf O O Hf Hf Hf O O Hf O Hf O O Hf Hf Hf O Hf O O O Hf O O Hf Hf Hf O O O O O O Hf O O Hf O O O O O O O O O O Hf O O Hf Hf O O O O Ra Dy Dy O O O Ra O O", "tags": "000010011100010000011100110110011101101110000110110000111001101111001000221212122212212122222111211121122122221122122121122111222221111112111111111111111", "positions_angstrom": [[8.664, 9.329, 6.19], [10.185, 8.838, 6.129], [7.684, 6.596, 6.043], [7.259, 2.282, 8.469], [8.764, 8.867, 11.077], [2.057, 10.131, 6.111], [5.978, 1.662, 7.675], [2.788, 5.442, 11.187], [3.896, 7.731, 11.842], [1.834, 1.792, 9.002], [9.453, 3.037, 5.196], [3.985, 9.291, 7.586], [4.941, 5.082, 6.216], [0.686, 0.615, 9.021], [10.035, 4.465, 7.445], [1.264, 8.725, 8.175], [8.048, 9.364, 7.71], [1.68, 3.224, 8.242], [7.469, 8.053, 8.509], [6.934, 2.014, 12.109], [3.533, 7.333, 9.373], [3.595, 9.281, 11.311], [6.226, 5.941, 5.7], [8.746, 0.332, 5.58], [5.373, 4.446, 9.236], [3.917, 6.501, 10.721], [8.416, 2.32, 7.353], [8.155, 1.38, 11.272], [4.568, 3.24, 9.95], [5.539, 1.998, 6.129], [4.389, 0.881, 5.859], [0.723, 6.649, 12.093], [10.138, 9.016, 10.257], [7.687, 1.36, 9.706], [3.386, 0.126, 6.9], [1.86, 2.134, 10.627], [0.502, 5.095, 9.855], [2.026, 5.938, 6.064], [8.348, 10.299, 11.689], [6.677, 8.202, 15.896], [6.873, 3.814, 8.945], [6.88, 1.986, 5.206], [7.811, 8.13, 5.442], [4.512, 8.522, 8.887], [0.859, 4.606, 8.359], [1.005, 1.476, 13.077], [0.672, 2.373, 11.817], [1.22, 8.806, 6.553], [1.173, 5.298, 11.31], [5.278, 5.678, 10.384], [9.922, 4.499, 5.816], [8.8, 5.603, 5.421], [1.813, 5.718, 7.664], [5.887, 7.891, 8.368], [9.986, 7.117, 13.113], [0.84, 3.976, 12.187], [9.732, 5.833, 14.012], [4.932, 5.23, 7.82], [3.539, 5.602, 5.598], [3.682, 10.438, 12.413], [10.474, 8.434, 14.01], [0.9, 5.006, 5.3], [4.689, 9.574, 10.133], [0.932, 9.57, 9.504], [7.702, 8.225, 10.064], [8.812, 7.705, 12.186], [4.967, 3.49, 5.905], [1.839, 7.519, 5.81], [2.098, 9.423, 10.647], [8.409, 1.913, 5.782], [7.998, 6.759, 7.657], [3.024, 1.074, 8.144], [6.357, 5.267, 21.278], [7.469, 3.517, 20.988], [7.186, 0.016, 18.216], [10.19, 0.015, 20.79], [2.793, 7.185, 17.182], [7.8, 1.768, 22.802], [9.031, 5.577, 18.81], [4.991, 1.765, 22.754], [10.189, 3.51, 20.786], [3.693, 0.014, 22.377], [2.511, 8.467, 14.938], [2.221, 0.014, 20.985], [7.471, 0.02, 20.988], [3.902, 2.365, 15.432], [1.106, 1.764, 21.267], [0.0, 10.09, 16.48], [1.107, 8.765, 21.27], [2.549, 8.766, 22.799], [2.548, 1.767, 22.793], [8.945, 3.515, 22.375], [1.107, 5.263, 21.268], [9.262, 3.222, 18.706], [3.304, 0.466, 15.364], [9.012, 8.155, 18.036], [6.358, 8.769, 21.276], [0.914, 8.643, 19.165], [2.121, 3.562, 18.196], [6.288, 5.327, 19.223], [4.941, 0.018, 20.794], [0.062, 6.866, 18.446], [3.555, 9.07, 16.455], [8.944, 0.017, 22.377], [7.802, 5.266, 22.804], [4.026, 0.287, 18.898], [10.243, 1.766, 22.746], [4.992, 5.266, 22.752], [2.22, 7.015, 20.986], [6.355, 1.768, 21.277], [5.243, 0.007, 17.404], [3.699, 2.278, 18.532], [3.694, 7.014, 22.378], [3.691, 3.515, 22.377], [0.42, 0.01, 18.372], [10.188, 7.014, 20.786], [4.991, 8.764, 22.749], [1.505, 5.49, 19.139], [2.548, 5.264, 22.798], [1.003, 1.883, 19.135], [6.189, 1.618, 19.173], [8.947, 7.015, 22.378], [7.801, 8.771, 22.803], [8.963, 1.075, 18.426], [5.534, 3.518, 18.397], [0.142, 3.755, 17.512], [4.94, 7.015, 20.793], [10.243, 5.263, 22.743], [4.94, 3.515, 20.794], [2.22, 3.516, 20.981], [10.243, 8.76, 22.746], [7.529, 9.544, 16.435], [2.477, 3.477, 16.235], [5.388, 3.211, 16.426], [4.244, 2.899, 13.612], [7.477, 6.915, 18.728], [7.584, 3.502, 17.77], [7.469, 7.018, 20.993], [9.526, 8.483, 15.864], [3.387, 6.761, 18.968], [6.576, 6.948, 16.982], [6.75, 8.827, 19.212], [3.859, 4.852, 18.396], [7.841, 7.632, 14.928], [2.034, 5.896, 14.905], [1.879, 10.203, 13.88], [4.768, 2.026, 11.741], [5.191, 8.482, 15.441], [0.082, 6.896, 16.474], [3.974, 8.678, 18.834], [7.718, 4.737, 15.199], [9.623, 2.125, 11.338], [2.374, 10.431, 17.802]]}, "structure_after_r2SCAN": {"cell_angstrom": [10.5, 10.5, 28.0], "elements": "Si O Si Si Si O O O O Si O O Si O O O O O Si O O Si O O Si Si O Si O Si O O O O Si O O Si O Si O O O Si Si O Si Si Si O Si O O O Si O O O O O O O O Si O O O O O Si O O Hf O Hf O O O O O O Hf O O O Hf Hf O Hf O O Hf Hf Hf O O Hf O Hf O O Hf Hf Hf O Hf O O O Hf O O Hf Hf Hf O O O O O O Hf O O Hf O O O O O O O O O O Hf O O Hf Hf O O O O Ra Dy Dy O O O Ra O O", "tags": "000010011100010000011100110110011101101110000110110000111001101111001000221212122212212122222111211121122122221122122121122111222221111112111111111111111", "positions_angstrom": [[8.664, 9.329, 6.19], [10.185, 8.838, 6.129], [7.684, 6.596, 6.043], [7.259, 2.282, 8.469], [8.813, 8.855, 11.061], [2.057, 10.131, 6.111], [5.978, 1.662, 7.675], [2.863, 5.361, 11.1], [3.903, 7.709, 11.809], [1.839, 1.795, 8.996], [9.453, 3.037, 5.196], [3.985, 9.291, 7.586], [4.941, 5.082, 6.216], [0.682, 0.632, 9.004], [10.035, 4.465, 7.445], [1.264, 8.725, 8.175], [8.048, 9.364, 7.71], [1.68, 3.224, 8.242], [7.469, 8.053, 8.509], [6.976, 1.979, 12.093], [3.534, 7.322, 9.346], [3.602, 9.275, 11.31], [6.226, 5.941, 5.7], [8.746, 0.332, 5.58], [5.4, 4.451, 9.231], [3.944, 6.488, 10.681], [8.416, 2.32, 7.353], [8.204, 1.362, 11.261], [4.622, 3.236, 9.964], [5.539, 1.998, 6.129], [4.389, 0.881, 5.859], [0.905, 6.692, 11.954], [10.158, 9.026, 10.214], [7.743, 1.376, 9.696], [3.386, 0.126, 6.9], [1.887, 2.12, 10.619], [0.497, 5.052, 9.859], [2.026, 5.938, 6.064], [8.377, 10.282, 11.667], [7.221, 8.323, 15.94], [6.895, 3.82, 8.927], [6.88, 1.986, 5.206], [7.811, 8.13, 5.442], [4.512, 8.522, 8.887], [0.859, 4.606, 8.359], [1.127, 1.458, 13.089], [0.743, 2.348, 11.836], [1.22, 8.806, 6.553], [1.249, 5.264, 11.268], [5.327, 5.696, 10.363], [9.922, 4.499, 5.816], [8.8, 5.603, 5.421], [1.813, 5.718, 7.664], [5.887, 7.891, 8.368], [10.274, 7.224, 13.041], [0.924, 3.964, 12.19], [10.111, 5.958, 13.983], [4.932, 5.23, 7.82], [3.539, 5.602, 5.598], [3.731, 10.424, 12.418], [10.862, 8.542, 13.885], [0.9, 5.006, 5.3], [4.705, 9.56, 10.135], [0.952, 9.59, 9.49], [7.738, 8.186, 10.072], [8.999, 7.742, 12.204], [4.967, 3.49, 5.905], [1.839, 7.519, 5.81], [2.131, 9.455, 10.613], [8.409, 1.913, 5.782], [7.998, 6.759, 7.657], [3.024, 1.074, 8.144], [7.067, 5.396, 21.238], [8.179, 3.646, 20.948], [7.858, 0.171, 18.215], [10.9, 0.144, 20.75], [2.951, 7.279, 17.369], [8.51, 1.897, 22.762], [9.812, 5.708, 18.759], [5.701, 1.893, 22.714], [10.899, 3.639, 20.746], [4.403, 0.143, 22.337], [2.931, 8.439, 14.941], [2.931, 0.142, 20.945], [8.181, 0.148, 20.948], [4.477, 2.348, 15.477], [1.816, 1.893, 21.227], [0.689, 10.15, 16.342], [1.817, 8.893, 21.23], [3.259, 8.894, 22.76], [3.258, 1.896, 22.753], [9.655, 3.643, 22.335], [1.817, 5.392, 21.228], [9.897, 3.477, 18.646], [3.747, 0.466, 15.353], [9.76, 8.313, 18.015], [7.068, 8.897, 21.236], [1.565, 8.827, 19.152], [2.789, 3.648, 18.209], [7.035, 5.442, 19.195], [5.651, 0.146, 20.754], [0.895, 7.028, 18.269], [3.958, 9.122, 16.396], [9.654, 0.146, 22.337], [8.512, 5.394, 22.764], [4.657, 0.364, 18.85], [10.953, 1.894, 22.706], [5.702, 5.395, 22.712], [2.929, 7.143, 20.946], [7.065, 1.896, 21.237], [5.937, 0.255, 17.422], [4.403, 2.375, 18.534], [4.404, 7.142, 22.338], [4.401, 3.643, 22.337], [1.027, 0.132, 18.298], [10.898, 7.142, 20.746], [5.701, 8.893, 22.71], [2.175, 5.545, 19.156], [3.258, 5.393, 22.758], [1.726, 1.957, 19.106], [6.977, 1.827, 19.162], [9.657, 7.144, 22.338], [8.511, 8.9, 22.763], [9.651, 1.217, 18.341], [6.235, 3.639, 18.322], [0.837, 3.848, 17.486], [5.65, 7.144, 20.753], [10.953, 5.392, 22.703], [5.65, 3.644, 20.754], [2.93, 3.645, 20.941], [10.953, 8.889, 22.706], [8.123, 9.643, 16.458], [3.119, 3.513, 16.262], [5.998, 3.287, 16.366], [4.485, 2.916, 13.652], [8.248, 7.036, 18.712], [8.256, 3.69, 17.646], [8.179, 7.147, 20.953], [10.036, 8.568, 15.813], [4.043, 6.843, 18.941], [7.253, 7.062, 17.016], [7.454, 8.951, 19.185], [4.561, 4.992, 18.32], [8.316, 7.798, 14.88], [2.328, 5.818, 14.721], [2.084, 10.264, 14.041], [4.839, 2.007, 11.743], [5.699, 8.563, 15.579], [0.523, 6.944, 16.337], [4.672, 8.713, 18.619], [8.12, 4.873, 15.122], [9.676, 2.103, 11.39], [3.006, 10.544, 17.779]]}, "notes_on_the_results": {"known_limit": "Where our DFT code holds a lanthanide's 4f shell in the core, it uses pslibrary's PAW files with an added f projector. That projector was set by agreement with VASP, so a repeat in VASP isn't wholly independent. "}, "run_times": ["melt and quench of 2 cells with the learned potential PET-MAD, 64 runs (153 atoms): 2,595 to 5,361 s each on 4 vCPUs (AMD EPYC, Intel Xeon).", "r²SCAN relaxation in our DFT code, 128 runs (153 atoms): 208 to 2,687 s each on 16 vCPUs (AMD EPYC, Intel Xeon).", "HSE06 single point in our DFT code, 4 runs (153 atoms): 413 to 945 s each on 16 vCPUs (AMD EPYC, Intel Xeon)."]}